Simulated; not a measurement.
{"formula": "C2H6KN4O4P", "space_group": "Fdd2", "property": "dielectric response", "method": {"name": "r²SCAN perturbation theory for the field, and r²SCAN+rVV10 finite displacements for the vibrations, at 0 K", "program": "dft"}, "notes": ["Harmonic stretches of bonds to H lie several per cent above the real ones.", "Any group that turns in the real crystal, and would add to the static permittivity, is held here in one orientation.", "The indices and the reflectance, at normal incidence, hold well below the gap and above the vibrations, and the polarisability is by Clausius and Mossotti's relation. A single permittivity is a mean over directions, and the single index and the reflectance follow from the mean electronic permittivity. The principal indices are listed lowest first, and the birefringence is their spread.", "Tensors have x along a and y in the plane of a and b, and a Born tensor is that of the atom at its site's listed position, with a row for each direction of the field. An element's sites are numbered in the structure's order.", "The listed frequencies are harmonic, at Γ and transverse, with each degenerate set given once. Stability away from Γ wasn't calculated.", "The static permittivity is for a cell that keeps its shape, so it leaves out any part from a piezoelectric strain.", "The remaining notes are on the crystal's structure and ground state.", "The gap in r²SCAN+rVV10 is typically 20 to 30% too narrow, by our tests."], "structure": {"cell": {"a": 10.336, "b": 12.542, "c": 10.842}, "sites": [["K", "8a", 0, 0, -0.0043], ["C", "16b", 0.0821, 0.1377, 0.7138], ["P", "8a", 0, 0, 0.3133], ["O", "16b", 0.0178, 0.3607, 0.28], ["O", "16b", 0.032, 0.1003, 0.245], ["N", "16b", 0.0981, 0.2987, 0.9497], ["N", "16b", 0.1219, 0.2288, 0.6562], ["H", "16b", 0.0281, 0.2941, 0.8848], ["H", "16b", 0.0669, 0.2939, 0.679], ["H", "16b", 0.1132, 0.4796, 0.2327]], "relaxed_in": "r²SCAN+rVV10", "starting_structure": "a calculated one from the Materials Project"}, "values": {"static_permittivity": 5.24, "electronic_permittivity": 2.55, "ionic_permittivity": 2.68, "refractive_index": 1.6, "principal_refractive_indices": [1.536, 1.591, 1.665], "birefringence": 0.129, "reflectance_below_the_gap": 0.053, "electronic_polarisability_Å3_per_formula_unit": 14.3, "static_permittivity_tensor": [[5.09, 0, 0], [0, 5.9, 0], [0, 0, 4.73]], "electronic_permittivity_tensor": [[2.53, 0, 0], [0, 2.77, 0], [0, 0, 2.36]], "born_charges_e": [{"site": "K", "mean": 1.28, "tensor": [[1.35, 0.11, 0], [-0.04, 1.2, 0], [0, 0, 1.3]]}, {"site": "C", "mean": 1.86, "tensor": [[1.82, 0.2, -1.09], [-0.15, 2.64, -0.55], [-0.92, -0.46, 1.11]]}, {"site": "P", "mean": 3.18, "tensor": [[3.33, -0.4, 0], [-0.76, 3.15, 0], [0, 0, 3.06]]}, {"site": "O1", "mean": -1.42, "tensor": [[-1.8, -0.22, -0.7], [-0.28, -1.3, -0.01], [-0.63, 0.02, -1.16]]}, {"site": "O2", "mean": -1.54, "tensor": [[-1.23, 0.21, 0.03], [0.13, -1.96, 0.45], [0.09, 0.55, -1.44]]}, {"site": "N1", "mean": -1.07, "tensor": [[-0.94, -0.1, -0.03], [-0.34, -1.6, 0.09], [-0.06, -0.08, -0.68]]}, {"site": "N2", "mean": -1.56, "tensor": [[-1.48, -0.47, 0.67], [-0.47, -1.93, 0.56], [0.5, 0.33, -1.26]]}, {"site": "H1", "mean": 0.43, "tensor": [[0.4, -0.06, 0], [0.02, 0.38, 0.02], [0.04, 0.06, 0.5]]}, {"site": "H2", "mean": 0.54, "tensor": [[0.42, -0.36, -0.03], [-0.4, 0.8, 0.3], [-0.1, 0.36, 0.4]]}, {"site": "H3", "mean": 0.54, "tensor": [[0.47, 0.41, -0.03], [0.35, 0.81, -0.26], [0.05, -0.07, 0.34]]}], "infrared_active_frequencies_cm-1": [55, 84, 91, 100, 105, 116, 116, 123, 125, 141, 145, 145, 151, 162, 164, 174, 182, 200, 237, 242, 252, 319, 349, 387, 398, 406, 418, 420, 545, 552, 556, 589, 603, 609, 614, 644, 653, 693, 753, 754, 775, 781, 788, 792, 830, 850, 862, 880, 889, 1054, 1061, 1063, 1078, 1114, 1117, 1131, 1230, 1237, 1427, 1447, 1450, 1459, 1466, 1498, 1568, 1606, 1608, 1654, 1657, 1705, 3274, 3275, 3277, 3343, 3367, 3372, 3563, 3565, 3566], "permittivity_that_each_adds": [0.08, 0.33, 0.06, 0.01, 0.05, 0.34, 0.13, 0.0, 0.04, 0.02, 0.05, 0.07, 0.0, 0.02, 0.08, 0.04, 0.02, 0.0, 0.29, 0.04, 0.0, 0.02, 0.0, 0.0, 0.02, 0.03, 0.0, 0.06, 0.05, 0.16, 0.04, 0.07, 0.01, 0.08, 0.02, 0.05, 0.01, 0.0, 0.0, 0.0, 0.02, 0.0, 0.0, 0.01, 0.02, 0.0, 0.01, 0.02, 0.0, 0.04, 0.01, 0.01, 0.01, 0.0, 0.0, 0.0, 0.04, 0.0, 0.0, 0.0, 0.0, 0.0, 0.06, 0.0, 0.01, 0.02, 0.01, 0.0, 0.01, 0.03, 0.02, 0.0, 0.0, 0.0, 0.01, 0.0, 0.0, 0.0, 0.0], "other_optical_frequencies_cm-1": [110, 112, 140, 156, 195, 239, 335, 352, 400, 537, 609, 622, 754, 770, 835, 856, 1064, 1083, 1138, 1418, 1525, 1570, 1691, 3306, 3340, 3570], "highest_polar_longitudinal_frequency_cm-1": 3572}, "ground_state": {"method": "r²SCAN+rVV10", "program": "dft", "energy_above_hull_meV_per_atom": 30, "magnetic_order": "none"}, "notes_on_the_results": {"notes": ["Of the 2.68 that the ions add to the mean permittivity, 0.34 comes from the vibration at 116 cm⁻¹ (kinetic energy 77% K and 13% N), 0.33 from that at 84 cm⁻¹ (61% K, 14% O and 14% N) and 0.29 from that at 237 cm⁻¹ (61% O and 23% N). The polar vibrations' mean frequency, weighted by what each adds and taken over inverse squares, is 149 cm⁻¹. That leaves out those under 84 cm⁻¹, which together add only 0.08.", "The lowest optical vibration's kinetic energy is 69% O and 12% P, and the highest one's 92% H."], "on_the_method": {"known_error": "In our tests against measurements, in r²SCAN, electronic permittivities of main-group and closed-shell compounds were typically 4% too high (65 crystals), and static ones under 20 were 4% off (85, mostly measured at room temperature), but no tested crystal was molecular or hydrogen-bonded."}}, "run_times": {"this_property": ["r²SCAN+rVV10 finite-difference Γ-point phonons with their ground state (36 atoms, 3×3×3 k-mesh): 3.5 min on 16 vCPUs (AMD EPYC).", "r²SCAN DFPT permittivity and Born charges with their ground state (36 atoms, 3×3×3 k-mesh, further k-points of its own for the field's response): 13 s on 16 vCPUs (AMD EPYC).", "Together these used 60 vCPU-minutes."]}}